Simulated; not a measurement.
{"property": "hyperfine couplings of a paramagnetic defect, as ESR and ENDOR would see them", "host": "monoclinic ZrO₂", "formula": "ZrO2", "defect": "C on a site of O next to N on a site of O", "symbol": "C_O–N_O", "charge": 0, "spin_S": "1/2", "lies_on": "site 1 of O's 2 kinds (4 Zr at a mean 2.21 Å in the crystal) and site 2 of O's 2 kinds (3 Zr at a mean 2.09 Å in the crystal)", "method": "Every coupling is calculated by DFT, and not measured, in the plane-wave PAW program VASP 6.6.1 (a patched build), with the tensors as in Szász, Hornos, Marsman and Gali (Phys. Rev. B 88, 075202). Each is under its method's name: the screened hybrid HSE06; DD-PBE0, an unscreened hybrid with a share of 1/ε∞ = 0.206 of exact exchange (with ε∞ from r²SCAN in our DFT code); the meta-GGA r²SCAN; or the GGA PBEsol. With less exact exchange a trapped carrier tends to spread further. The cell has 144 sites, on r²SCAN's lattice from our DFT code, with the Γ point alone, a cutoff of 400 eV and the PAW files C, N, O and Zr_sv_GW. The starting structure and the spin came from an earlier search over sites, shapes and spins, in r²SCAN and HSE06 in our DFT code. HSE06 relaxed it at that spin, aiming at forces under 0.05 eV/Å. Each method was then made self-consistent at that one structure and spin, from HSE06's orbitals. The contact term includes VASP's perturbative term for the core's polarisation at C, N and O, which VASP finds with a GGA's potential in every method. It leaves out the frozen core's polarisation at Zr. The calculation is scalar-relativistic, with no spin–orbit coupling, and so has no g shift and no orbital term. It has no vibrations either. Nuclear spins, moments and abundances are from EasySpin's table, after Stone (IAEA INDC(NDS)-0658 and 0650).", "lab_check": "For nuclei other than transition-metal guests' own, the method passed its check against 73 measured couplings of 45 centres: HSE06's median error in a coupling's size was 7%, with 65 within 30%. DD-PBE0's was 7%, r²SCAN's 10% and PBEsol's 19%. HSE06's median error in 16 measured quadrupole couplings' sizes was 8%, and 58 of 71 centres had the point group of their source's model. Signs weren't checked, and many of the measured values were read from abstracts or from others' tables. Another 8 measured centres have no finished calculation.", "known_error": "In tests in HSE06 on a few centres, the largest coupling of the atom with the most spin changed by up to 7% in a cell twice as large (5 centres, in SiC, AlN, Si₃N₄ and HfO₂), by up to 3% with a higher cutoff and finer grids (9 centres), and by under 1% when relaxed further (10). In the first two of those tests, weaker couplings changed by up to 11% and 6%. All of those were at the Γ point. For five more centres in smaller cells of InGaZnO₄, In₂O₃ and ZnO, three of them at a mean-value point, the higher cutoff and finer grids changed none by over 4%. In narrower gaps the spin reaches further, and the errors are larger: for Se⁺ in Si, in PBEsol, 512 sites on a mesh changed the nearest Si's coupling by about 20%, and a weaker one by over a factor of two. Each PAW file was tested on a few small radicals or free ions, against all-electron X2C in PySCF in the same functional, with the coupling's operator by our own code. Each isotope below has VASP's error in a for the worst test with s-like spin, and for the worst with pure p or d spin, whose a comes from polarisation alone, where there was such a test. Those errors are percentages of the all-electron HSE06 value, and a positive one lies on the side away from zero. With p or d spin, much of r²SCAN's and PBEsol's difference from HSE06 in a is this error in the core's treatment, so b and the atoms' spins compare the functionals more fairly. The field gradients weren't tested in that way. Quadrupole couplings of B, Zn, Ga, Ge and In may be somewhat off. Searching 61 defects again, with three times the random moves, found a lower state at 7 of their 183 stable charges (4%).", "definitions": "Couplings are for H = S·A·I, with the state's whole spin S, and include the sign of the isotope's magnetic moment. The isotropic part a is the contact term. The axial part b is half of the dipolar principal value of largest size, so an axial tensor has a + 2b along its axis and a − b across it. At g = 2, 28.0 MHz splits a line by 1 mT. Vzz is the electric field gradient's principal value of largest size, and η is |Vxx − Vyy|/|Vzz|. In the methods other than HSE06, b and Vzz are from the principal values whose axes lie nearest to HSE06's. An atom's spin is the net spin, in electrons, of all the space that is nearer to it than to any other atom, so a vacancy's is shared among its neighbours. The parts by angular momentum are those within its PAW sphere, which misses much of a diffuse orbital and can take in some of a neighbour's. Places are in Å from the defect's middle. They and the axes are in the Cartesian frame of the primitive cell below. A small v is a vacancy.", "notes": ["In the search this charge was never the lowest, at any Fermi level in the gap, so it would be seen only out of equilibrium, as after light or irradiation.", "A small a of Zr is rough, and wasn't used in finding the point group. The couplings were calculated with VASP's fine grid doubled. "], "structure_in_HSE06": {"in_words": "One C lies 0.59 Å from a 4-fold site of O, with 1 N at 1.41 Å, 4 Zr at 2.13 to 2.46 Å and 1 O at 2.69 Å. One N lies 0.59 Å from a 3-fold site of O, with 1 C at 1.41 Å and 3 Zr at 2.11 to 2.56 Å. Those two atoms are 1.41 Å apart.", "atoms_as_element_x_y_z_spin": ["C 0.60 0.21 0.31 0.36", "N -0.60 -0.21 -0.31 0.36", "Zr 0.09 1.48 -1.37 0.00", "Zr -0.50 -0.98 1.69 0.01", "Zr 1.75 1.70 1.81 0.07", "Zr 2.19 -1.33 -0.78 0.07", "Zr -2.85 -1.34 -0.73 0.01", "O 0.72 2.89 0.16 0.02", "O 0.71 -2.56 0.26 0.01", "O 1.63 0.20 -2.27 0.00", "O -2.19 -2.01 1.12 0.00", "O 0.71 0.15 3.18 0.01", "O -1.69 0.57 2.28 0.01", "O -0.76 0.64 -3.15 0.00"]}, "spin_on_all_atoms_by_element": {"HSE06": {"C": 0.36, "N": 0.36, "O": 0.11, "Zr": 0.17}, "DD-PBE0": {"C": 0.35, "N": 0.35, "O": 0.11, "Zr": 0.18}, "r²SCAN": {"C": 0.35, "N": 0.34, "O": 0.12, "Zr": 0.18}, "PBEsol": {"C": 0.33, "N": 0.32, "O": 0.14, "Zr": 0.21}}, "isotopes": {"¹³C": {"I": "1/2", "γ/2π_MHz/T": 10.708, "natural_abundance_percent": 1.07, "tests_on_radicals": {"with s-like spin": {"all_electron_a_in_HSE06_MHz": 288, "VASP's_error_percent": {"HSE06": 1, "r²SCAN": 9, "PBEsol": 5}}, "with pure p spin": {"all_electron_a_in_HSE06_MHz": 83.2, "VASP's_error_percent": {"HSE06": 5, "r²SCAN": 40, "PBEsol": 19}}, "VASP's_error_in_b_in_HSE06_percent": 3}}, "¹⁴N": {"I": "1", "γ/2π_MHz/T": 3.078, "Q_barn": 0.02044, "natural_abundance_percent": 99.632, "tests_on_radicals": {"with s-like spin": {"all_electron_a_in_HSE06_MHz": 127, "VASP's_error_percent": {"HSE06": 2, "r²SCAN": 13, "PBEsol": 5}}, "with pure p spin": {"all_electron_a_in_HSE06_MHz": 26.2, "VASP's_error_percent": {"HSE06": 6, "r²SCAN": 67, "PBEsol": 22}}, "VASP's_error_in_b_in_HSE06_percent": 3}}, "⁹¹Zr": {"I": "5/2", "γ/2π_MHz/T": -3.975, "Q_barn": -0.176, "natural_abundance_percent": 11.22, "tests_on_radicals": {"with pure d spin": {"all_electron_a_in_HSE06_MHz": 241, "VASP's_error_percent": {"HSE06": 16, "r²SCAN": 58}}, "with s-like spin": {"all_electron_a_in_HSE06_MHz": -255, "VASP's_error_percent": {"HSE06": -12, "r²SCAN": -9, "PBEsol": -10}}, "VASP's_error_in_b_in_HSE06_percent": 0}}, "¹⁷O": {"I": "5/2", "γ/2π_MHz/T": -5.774, "Q_barn": -0.0256, "natural_abundance_percent": 0.038, "tests_on_radicals": {"with s-like spin": {"all_electron_a_in_HSE06_MHz": -275, "VASP's_error_percent": {"HSE06": 3, "r²SCAN": 15, "PBEsol": 6}}, "with pure p spin": {"all_electron_a_in_HSE06_MHz": -58.8, "VASP's_error_percent": {"HSE06": 5, "r²SCAN": 69, "PBEsol": 19}}, "VASP's_error_in_b_in_HSE06_percent": 2}}}, "about_the_shells": "No symmetry was imposed on the runs. The approximate point group has those of the crystal's operations that keep the nearby atoms within 0.07 Å (0.2 Å in a flexible network, if its bonds match), and the main spins and their couplings within 15%, in HSE06 or on a mesh if one was run. Spins and tensors are averaged over it, since the supercell and its k-point often have less symmetry than the defect. Where they split like nuclei by more than that, the group found is too low. A shell is the nuclei of one element that lie about as far from the defect's middle and whose principal values match within about 5% of the largest, by symmetry or by chance. Its values are their mean, and its place, neighbours and axis are those of one of them. Only the defect's own atoms, those with the most spin and the most strongly coupled are given, and none that lies nearly as close to the defect's image in the next cell. The values are for one frozen structure, whose spin can be gathered on fewer atoms than ESR finds. A real centre that hops or tunnels between like distortions shows their average, and one on another of the host's sites may differ.", "approximate_point_group": "C1", "shells": [{"nucleus": "¹³C", "count": 1, "role": "the defect's own", "place_Å": "0.60 0.21 0.31", "from_the_nearest_atom_with_the_most_spin_Å": 1.41, "neighbours": "1 N at 1.41 Å and 4 Zr at 2.13 to 2.46 Å", "spin_on_each_atom": {"HSE06": 0.356, "DD-PBE0": 0.353, "r²SCAN": 0.354, "PBEsol": 0.328}, "spin_in_its_sphere_in_HSE06": {"s": 0.006, "p": 0.155}, "isotropic_a_MHz": {"HSE06": 4.98, "DD-PBE0": 3.95, "r²SCAN": 27.0}, "core's_part_of_a_in_HSE06_MHz": -33.9, "axial_b_MHz": {"HSE06": 30.4, "DD-PBE0": 30.1, "r²SCAN": 31.4, "PBEsol": 27.2}, "principal_values_in_HSE06_MHz": [65.7, -25.6, -25.1], "axis_of_b_in_HSE06": "-0.45 0.78 0.44"}, {"nucleus": "¹⁴N", "count": 1, "role": "the defect's own and the one with the most spin in HSE06", "place_Å": "-0.60 -0.21 -0.31", "neighbours": "1 C at 1.41 Å and 3 Zr at 2.11 to 2.56 Å", "spin_on_each_atom": {"HSE06": 0.361, "DD-PBE0": 0.355, "r²SCAN": 0.344, "PBEsol": 0.316}, "spin_in_its_sphere_in_HSE06": {"s": 0.009, "p": 0.23}, "isotropic_a_MHz": {"HSE06": 14.9, "DD-PBE0": 13.5, "r²SCAN": 23.3, "PBEsol": 7.63}, "core's_part_of_a_in_HSE06_MHz": -18.1, "axial_b_MHz": {"HSE06": 18.0, "DD-PBE0": 17.7, "r²SCAN": 17.2, "PBEsol": 15.2}, "principal_values_in_HSE06_MHz": [50.9, -3.48, -2.74], "axis_of_b_in_HSE06": "-0.40 0.79 0.46", "quadrupole_coupling_eQVzz/h_MHz": {"HSE06": -2.61, "DD-PBE0": -2.6, "r²SCAN": -2.64, "PBEsol": -2.5}, "η_in_HSE06": 0.35}, {"nucleus": "⁹¹Zr", "count": 1, "place_Å": "2.19 -1.33 -0.78", "from_the_nearest_atom_with_the_most_spin_Å": 3.04, "neighbours": "6 O at 2.08 to 2.21 Å and 1 C at 2.46 Å", "spin_on_each_atom": {"HSE06": 0.073, "DD-PBE0": 0.072, "r²SCAN": 0.073, "PBEsol": 0.07}, "spin_in_its_sphere_in_HSE06": {"s": 0.013, "p": 0.005, "d": 0.038, "f": 0.001}, "isotropic_a_MHz": {"HSE06": -62.5, "DD-PBE0": -60.4, "r²SCAN": -57.2, "PBEsol": -54.5}, "axial_b_MHz": {"HSE06": -10.3, "DD-PBE0": -10.2, "r²SCAN": -10.0, "PBEsol": -9.58}, "principal_values_in_HSE06_MHz": [-83.0, -52.4, -52.0], "axis_of_b_in_HSE06": "-0.41 0.73 0.55", "quadrupole_coupling_eQVzz/h_MHz": {"HSE06": -25.4, "DD-PBE0": -25.5, "r²SCAN": -26.3, "PBEsol": -25.9}, "η_in_HSE06": 0.4}, {"nucleus": "⁹¹Zr", "count": 1, "place_Å": "1.75 1.70 1.81", "from_the_nearest_atom_with_the_most_spin_Å": 3.69, "neighbours": "6 O at 2.07 to 2.31 Å and 1 C at 2.41 Å", "spin_on_each_atom": {"HSE06": 0.065, "DD-PBE0": 0.067, "r²SCAN": 0.068, "PBEsol": 0.074}, "spin_in_its_sphere_in_HSE06": {"s": 0.006, "p": 0.002, "d": 0.041, "f": 0.001}, "axial_b_MHz": {"HSE06": -5.96, "DD-PBE0": -6.01, "r²SCAN": -6.0, "PBEsol": -6.28}, "principal_values_in_HSE06_MHz": [-20.1, -3.46, -1.01], "axis_of_b_in_HSE06": "0.87 0.35 0.34", "quadrupole_coupling_eQVzz/h_MHz": {"HSE06": -34.7, "DD-PBE0": -34.7, "r²SCAN": -34.3, "PBEsol": -33.9}, "η_in_HSE06": 0.92}, {"nucleus": "¹⁷O", "count": 1, "place_Å": "3.44 -2.81 -1.51", "from_the_nearest_atom_with_the_most_spin_Å": 4.95, "neighbours": "3 Zr at 2.06 to 2.14 Å", "spin_on_each_atom": {"HSE06": 0.01, "DD-PBE0": 0.01, "r²SCAN": 0.011, "PBEsol": 0.011}, "spin_in_its_sphere_in_HSE06": {"s": 0.001, "p": 0.007}, "isotropic_a_MHz": {"HSE06": -10.7, "DD-PBE0": -10.6, "r²SCAN": -11.3, "PBEsol": -10.2}, "core's_part_of_a_in_HSE06_MHz": 1.03, "axial_b_MHz": {"HSE06": -1.56, "DD-PBE0": -1.58, "r²SCAN": -1.7, "PBEsol": -1.65}, "principal_values_in_HSE06_MHz": [-13.8, -9.21, -9.11], "axis_of_b_in_HSE06": "-0.61 0.78 0.13", "quadrupole_coupling_eQVzz/h_MHz": {"HSE06": -0.94, "DD-PBE0": -0.92, "r²SCAN": -0.84, "PBEsol": -0.83}, "η_in_HSE06": 0.28}, {"nucleus": "¹⁷O", "count": 1, "place_Å": "0.72 2.89 0.16", "from_the_nearest_atom_with_the_most_spin_Å": 3.4, "neighbours": "4 Zr at 2.12 to 2.28 Å", "spin_on_each_atom": {"HSE06": 0.017, "DD-PBE0": 0.017, "r²SCAN": 0.017, "PBEsol": 0.019}, "spin_in_its_sphere_in_HSE06": {"s": 0.001, "p": 0.009}, "isotropic_a_MHz": {"HSE06": -8.24, "DD-PBE0": -8.08, "r²SCAN": -9.24, "PBEsol": -7.01}, "core's_part_of_a_in_HSE06_MHz": 1.4, "axial_b_MHz": {"HSE06": -2.22, "DD-PBE0": -2.24, "r²SCAN": -2.41, "PBEsol": -2.34}, "principal_values_in_HSE06_MHz": [-12.7, -6.07, -5.98], "axis_of_b_in_HSE06": "0.53 0.84 -0.15", "quadrupole_coupling_eQVzz/h_MHz": {"HSE06": -1.03, "DD-PBE0": -1.02, "r²SCAN": -0.99, "PBEsol": -0.96}, "η_in_HSE06": 0.48}, {"nucleus": "⁹¹Zr", "count": 1, "place_Å": "-0.50 -0.98 1.69", "from_the_nearest_atom_with_the_most_spin_Å": 2.15, "neighbours": "5 O at 2.03 to 2.46 Å, 1 C at 2.13 Å and 1 N at 2.15 Å", "spin_on_each_atom": {"HSE06": 0.013, "DD-PBE0": 0.014, "r²SCAN": 0.013, "PBEsol": 0.021}, "spin_in_its_sphere_in_HSE06": {"s": -0.001, "d": 0.006, "f": 0.001}, "isotropic_a_MHz": {"HSE06": 10.2, "DD-PBE0": 10.2, "r²SCAN": 11.7, "PBEsol": 9.65}, "axial_b_MHz": {"HSE06": -0.63, "DD-PBE0": -0.65, "r²SCAN": -0.67, "PBEsol": -0.81}, "principal_values_in_HSE06_MHz": [11.4, 10.3, 8.95], "quadrupole_coupling_eQVzz/h_MHz": {"HSE06": -57.0, "DD-PBE0": -56.9, "r²SCAN": -56.1, "PBEsol": -55.2}, "η_in_HSE06": 0.33}, {"nucleus": "⁹¹Zr", "count": 1, "place_Å": "0.09 1.48 -1.37", "from_the_nearest_atom_with_the_most_spin_Å": 2.11, "neighbours": "5 O at 2.05 to 2.20 Å, 1 N at 2.11 Å and 1 C at 2.17 Å", "spin_on_each_atom": {"HSE06": -0.001, "DD-PBE0": 0.0, "r²SCAN": -0.001, "PBEsol": 0.005}, "spin_in_its_sphere_in_HSE06": {"s": -0.001, "d": -0.002, "f": 0.001}, "isotropic_a_MHz": {"HSE06": 9.03, "DD-PBE0": 8.81, "r²SCAN": 9.59, "PBEsol": 7.25}, "axial_b_MHz": {"HSE06": 0.72, "DD-PBE0": 0.72, "r²SCAN": 0.64, "PBEsol": 0.69}, "principal_values_in_HSE06_MHz": [10.5, 8.99, 7.63], "quadrupole_coupling_eQVzz/h_MHz": {"HSE06": -27.2, "DD-PBE0": -27.3, "r²SCAN": -26.6, "PBEsol": -27.8}, "η_in_HSE06": 1.0}], "agreement_between_methods": {"about": "Each is against HSE06. The overlap is 1 − Σ|s − s′|/Σ(|s| + |s′|) over all atoms, and is 1 where their spins are the same. The counts and the mean are over the shells above that have a principal value of 5 MHz or more in HSE06, and the mean is of the changes' sizes, in the principal value whose axis lies nearest to that of HSE06's largest. DD-PBE0 has nearly HSE06's share of exact exchange in this host, so their agreement is little test.", "DD-PBE0": {"overlap_of_the_atoms'_spins": 0.99, "shells_with_the_same_sign_of_a": "8 of 8", "same_strongest_shell": true, "mean_change_in_the_largest_principal_value_percent": 2}, "r²SCAN": {"overlap_of_the_atoms'_spins": 0.98, "shells_with_the_same_sign_of_a": "8 of 8", "same_strongest_shell": false, "mean_change_in_the_largest_principal_value_percent": 14}, "PBEsol": {"overlap_of_the_atoms'_spins": 0.93, "shells_with_the_same_sign_of_a": "8 of 8", "same_strongest_shell": true, "mean_change_in_the_largest_principal_value_percent": 12}}, "host_crystal": {"space_group": "P2_1/c", "primitive_cell_Å": ["5.1534 0.0000 -0.0098", "0.0000 5.2249 0.0000", "-0.8617 0.0000 5.2606"], "supercell_matrix": [[-1, -2, -1], [1, -2, 1], [-2, 1, 1]], "nearest_image_Å": 12.5}, "run_times": ["a rough start in PBEsol or PBEsol+U, an HSE06 relaxation, and the couplings in HSE06 and then in the three other methods, in VASP (144 atoms): 8,335 s on 16 vCPUs (Intel Xeon)."]}